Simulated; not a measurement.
{"formula": "Zn(BH4)2", "space_group": "I4_122", "property": "refractive index and optical absorption", "method": {"name": "r²SCAN by independent particles, moved to HSE06's gap, without excitons, local fields, phonons or spin–orbit coupling", "program": "dft", "known_error": "In our tests on 54 crystals with direct gaps over 1.2 eV, it missed the refractive index measured below the gap by 3% on average, while Abbe numbers were about a quarter too high, and absorption near the edge was often only half the measured."}, "notes": ["The onsets share the error of HSE06's gap. In our tests on 19 crystals other than halides to which it gave over 6 eV, HSE06 missed the measured gap, mostly an edge of absorption, by 0.65 eV on average, and was usually too narrow.", "The remaining notes are on the crystal's structure and ground state.", "The gap in r²SCAN is typically 20 to 30% too narrow, by our tests."], "caution": "The crystal's structure or ground state is in some doubt; see the notes after the results.", "values": {"refractive_index_at_long_wavelengths": 1.46, "electronic_permittivity": 2.14, "refractive_index_at_589_nm": 1.48, "refractive_index_at_589_nm_by_polarisation": {"across c": 1.47, "along c": 1.5}, "birefringence_at_long_wavelengths": 0.026, "birefringence_at_589_nm": 0.029, "abbe_number": 44, "onset_of_direct_absorption_at_1_per_μm_eV": 6.67, "onset_above_band_gap_eV": 0.44, "onset_of_direct_absorption_at_10_per_μm_eV": 7.06, "direct_absorption_at_589_nm_per_μm": 0, "efficiency_of_an_ideal_solar_cell_0.5_μm_thick_by_direct_absorption_percent": 0.0}, "structure": {"cell": {"a": 6.863, "c": 12.187}, "sites": [["Zn", "4a", 0, 0, 0], ["B", "8f", 0.9356, 0.25, 0.125], ["H", "16g", 0.0474, 0.2479, 0.2044], ["H", "16g", 0.1085, 0.6673, 0.3874]], "relaxed_in": "r²SCAN", "starting_structure": "a calculated one from the Materials Project"}, "ground_state": {"method": "r²SCAN", "program": "dft", "energy_above_hull_meV_per_atom": 6, "magnetic_order": "none"}, "notes_on_the_results": {"notes": ["Every transition is moved up by 1.01 eV, which makes the least direct gap 6.67 eV, as in HSE06. The band gap in HSE06 is 6.23 eV, and without phonons nothing is absorbed between the two.", "The transition across r²SCAN's least direct gap, at Γ, is allowed: its Kane energy 2|p|²/m is 2.69 eV, as a mean over polarisations (0.00 across c and 8.1 along c).", "Some polarisation reaches 1 per μm at 6.67 eV, and at 6.77 eV all of them do, a spread of 0.10 eV. By axis, it is first reached at 6.77 eV across c and 6.67 eV along c.", "Up to 14 eV, the mean ε₂, smoothed by 0.1 eV, has peaks of 1.2 at 7.6 eV, 4.3 at 9.7 eV and 2.8 at 11.1 eV.", "The remaining notes are on the crystal's structure and ground state.", "Learned potentials relaxed some other structures of this formula and put them higher, and DFT didn't calculate them, so one may still be lower."]}, "run_times": {"this_property": ["HSE06 single point with band energies (22 atoms, 16 k-points, bands at 1 k-point): 8 s on 16 vCPUs (Intel Xeon).", "r²SCAN single point with independent-particle optics (22 atoms, 75 k-points, 94 bands, k·p interpolation between the k-points): 28 s on 4 vCPUs (AMD EPYC).", "r²SCAN single point with independent-particle optics (22 atoms, 75 k-points, 1 k-point for the optics, 44 empty bands): 10 s on 4 vCPUs (AMD EPYC).", "Together these used 4.7 vCPU-minutes."]}}